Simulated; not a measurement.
{"formula": "BaPd(IO3)4", "space_group": "P1", "property": "relaxed structure and ground state", "method": {"name": "vdW-DF2", "program": "VASP 6.6.1", "in_general": "The crystal is relaxed with density functional theory in VASP, a plane-wave PAW code, using vdW-DF2, a nonlocal van der Waals functional, with spin. DFT starts from a learned potential's guess (PET-MAD or PET-OMat) where that lies near the starting structure, and from the starting structure too where the guess goes far. A few collinear magnetic orders are tried wherever a moment survives, and the relaxation keeps the starting symmetry unless such an order lowers it. All this is at 0 K, for perfectly ordered crystals, without zero-point energy, spin–orbit coupling or a Hubbard U. VASP gives the energies, forces and stresses, and our own optimiser moves the atoms and the cell, with the stress corrected for the finite cutoff."}, "values": {"volume_Å3_per_atom": 18.3, "density_g_per_cm3": 4.75, "formation_energy_eV_per_atom": -0.806, "band_gap_eV": 1.79, "least_direct_gap_eV": 1.83, "magnetic_order": "none"}, "structure": {"cell": {"a": 5.957, "b": 7.567, "c": 8.385, "alpha": 105.43, "beta": 95.31, "gamma": 112.15}, "sites": [["Ba", "1a", -0.0025, 0.0014, 0.0049], ["Pd", "1a", 0.2112, 1.0013, 0.4734], ["I", "1a", 0.3032, 0.7025, 0.6932], ["I", "1a", 0.3039, 0.6412, 0.176], ["I", "1a", 0.6054, 0.3456, 0.8485], ["I", "1a", 0.6845, 0.304, 0.342], ["O", "1a", 0.027, 0.3947, 0.0898], ["O", "1a", 0.077, 0.7893, 0.5951], ["O", "1a", 0.1027, 0.7859, 0.2374], ["O", "1a", 0.1773, 0.7111, 0.888], ["O", "1a", 0.2867, 0.2236, 0.7009], ["O", "1a", 0.3389, 0.2106, 0.3478], ["O", "1a", 0.4248, 0.6359, 0.3841], ["O", "1a", 0.4752, 0.3018, 0.0352], ["O", "1a", 0.584, 0.946, 0.7736], ["O", "1a", 0.6313, 0.6061, 0.8898], ["O", "1a", 0.6939, 0.0601, 0.2324], ["O", "1a", 0.8222, 0.346, 0.5633]], "relaxed_in": "vdW-DF2", "starting_structure": "a measured one from the Crystallography Open Database", "before_relaxation": {"space_group": "P1", "cell": {"a": 5.753, "b": 7.33, "c": 8.119, "alpha": 105.49, "beta": 94.39, "gamma": 112.42}, "sites": [["Ba", "1a", 0, 0, 0], ["Pd", "1a", 0.2128, 0.9973, 0.4757], ["I", "1a", 0.2985, 0.6913, 0.6889], ["I", "1a", 0.3077, 0.6441, 0.1756], ["I", "1a", 0.6072, 0.3428, 0.8489], ["I", "1a", 0.6821, 0.307, 0.3455], ["O", "1a", 0.0314, 0.3975, 0.0949], ["O", "1a", 0.0744, 0.7745, 0.5884], ["O", "1a", 0.1074, 0.7906, 0.2329], ["O", "1a", 0.1694, 0.6942, 0.8845], ["O", "1a", 0.2884, 0.212, 0.7066], ["O", "1a", 0.3424, 0.2166, 0.3568], ["O", "1a", 0.4244, 0.6466, 0.3865], ["O", "1a", 0.4844, 0.3097, 0.0453], ["O", "1a", 0.5784, 0.938, 0.7711], ["O", "1a", 0.6264, 0.6029, 0.8772], ["O", "1a", 0.6944, 0.0628, 0.227], ["O", "1a", 0.8134, 0.3406, 0.5641]]}}, "measured": ["Measured at an unlisted temperature: a = 5.753 Å, b = 7.330 Å, c = 8.119 Å, α = 105.49°, β = 94.39° and γ = 112.42° (Sun et al., Inorganic Chemistry, 2010; COD 4316840). The relaxed volume is 10.3% larger. In the measured cell, the relaxed fractional coordinates put every atom within 0.10 Å of its measured place."], "notes_on_the_results": {"notes": ["Relaxed BaPd(IO₃)₄: space group P1, 18 atoms in the primitive cell, 18.30 Å³ per atom, 4.75 g/cm³", "Neighbours: Ba has 10 O (8 at 2.79 to 3.01 and 2 at 3.54 to 3.63 Å) [2 more O at 4.21 to 4.25 Å]. Pd has 4 O (2 at 2.06 and 2 at 2.08 Å) [PdO₄ square, angles 86 to 93°]. I1, I2, I3 and I4 have 3 O at 1.84 to 1.93 Å [IO₃ trigonal pyramid]. O1, O4, O8, O9, O10 and O11 have 1 I at 1.85 to 1.86 Å and 1 Ba at 2.79 to 2.83 Å. O2 and O5 have 1 I at 1.90 to 1.92 Å, 1 Pd at 2.06 to 2.08 Å (I–O–Pd 118 to 121°) and 1 Ba at 3.54 to 3.63 Å. O3 and O6 have 1 I at 1.92 to 1.93 Å, 1 Pd at 2.06 to 2.08 Å (I–O–Pd 116 to 118°) and 1 Ba at 3.00 to 3.01 Å. O7 and O12 have 1 I at 1.84 to 1.85 Å. The shortest Ba–I distance is 4.01 Å.", "Formation energy: −0.806 eV per atom, from bcc Ba (space group Im-3m), fcc Pd (space group Fm-3m, ferromagnetic in vdW-DF2, unlike the real metal), solid I₂ (space group Cmce) and O₂ molecules.", "Magnetism: no moments survive from a start with parallel spins.", "Band gap (vdW-DF2): 1.79 eV, indirect, from the zone-boundary point k = (0, 0, 0.5) to the zone-boundary point k = (0.5, 0, −0.5). The least direct gap is 1.83 eV, at the zone-boundary point k = (0.5, 0, −0.5). Here k is in the reciprocal axes of the conventional cell."]}, "run_times": {"this_calculation": ["VASP, vdW-DF2 single point, 2 runs (18 atoms): 65 s (18 k-points, spin-polarised, light settings) and 2.4 min (60 k-points) on 32 vCPUs.", "The learned potential PET-OMat, finite-difference Hessian to precondition DFT's relaxation (18 atoms): 14 s on 4 vCPUs (AMD EPYC).", "VASP, vdW-DF2 relaxation (18 atoms, 18 k-points, 9 steps): 7.5 min on 32 vCPUs (AMD EPYC).", "VASP, vdW-DF2 single point with band energies (18 atoms, 36 k-points, bands at 247 k-points): 6.4 min on 32 vCPUs (Intel Xeon).", "Together these used 9.3 vCPU-hours."]}}